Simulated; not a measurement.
{"material": "amorphous Si₅₀Al₂₉Zr₂₁ oxide", "nominal_atomic_percent": {"Al": 10.16, "O": 64.97, "Si": 17.51, "Zr": 7.36}, "how_its_cells_were_made": "The learned potential PET-MAD-S 1.6 cooled 6 melts of about 98 atoms (starting temperature 3900 to 4000 K) at 86 to 88 K/ps, with its pressure corrected to DFT's, to 45% of their starting temperature, and then to 300 K in a few ps. VASP, in r²SCAN+rVV10 without spin, then relaxed each glass's atoms and volume at 0 K. Springs kept the hot anions from pairing. So fast a quench leaves more disorder than a real glass has, and the composition may really crystallise or unmix.", "cell": "Number 3 of 6. One cell's values scatter about the glass's.", "atoms_in_the_cell": {"Al": 10, "O": 67, "Si": 18, "Zr": 8}, "structure": {"method": "A learned potential's quench, last relaxed in r²SCAN+rVV10 by our DFT code.", "cubic_cell_side_angstrom": 10.866, "positions_angstrom": {"Al": [[9.98, 9.08, 10.83], [7.72, 6.71, 6.15], [7.85, 0.39, 10.86], [8.79, 4.25, 4.68], [4.97, 3.36, 0.44], [9.2, 3.16, 7.81], [2.67, 4.26, 10.03], [2.75, 1.72, 3.2], [1.15, 9.0, 7.61], [3.02, 6.98, 8.18]], "O": [[0.46, 7.41, 8.11], [7.96, 3.71, 3.2], [10.16, 0.16, 2.23], [5.22, 5.69, 4.29], [7.1, 8.49, 5.64], [1.47, 9.21, 5.96], [5.08, 10.8, 6.15], [2.39, 6.7, 6.61], [7.67, 3.08, 8.53], [9.46, 6.38, 6.39], [8.0, 1.51, 1.39], [3.98, 4.66, 6.09], [10.48, 6.2, 10.37], [5.55, 6.84, 1.74], [0.24, 0.53, 5.14], [8.05, 6.12, 1.44], [9.65, 10.82, 10.34], [9.5, 3.97, 0.07], [6.35, 7.13, 10.27], [5.42, 1.84, 7.87], [7.91, 5.79, 4.54], [0.21, 10.23, 8.29], [2.01, 3.28, 3.57], [8.62, 8.18, 10.13], [3.84, 7.59, 0.15], [4.38, 4.97, 10.69], [3.15, 3.77, 8.45], [0.69, 9.28, 3.51], [2.71, 8.75, 8.53], [4.55, 1.43, 3.28], [4.39, 9.22, 2.24], [7.39, 7.82, 7.84], [7.16, 9.9, 0.75], [8.9, 3.07, 6.07], [1.5, 5.82, 4.46], [8.16, 5.68, 9.26], [10.52, 4.33, 4.61], [7.25, 0.52, 9.19], [4.6, 6.58, 8.63], [3.39, 2.19, 6.24], [6.06, 2.39, 10.43], [6.49, 5.49, 6.62], [5.69, 3.64, 2.03], [5.16, 9.62, 8.76], [3.29, 10.74, 10.45], [2.1, 6.13, 9.52], [6.58, 10.54, 3.92], [1.21, 3.9, 0.02], [9.07, 9.58, 4.17], [8.03, 0.0, 6.61], [0.37, 4.97, 2.18], [8.66, 1.49, 3.86], [6.06, 3.26, 5.01], [1.4, 3.98, 6.57], [7.18, 8.05, 3.18], [0.71, 8.48, 10.49], [2.19, 1.11, 1.67], [3.11, 6.94, 2.73], [3.4, 2.61, 10.83], [10.04, 1.63, 8.1], [3.2, 0.31, 7.94], [10.45, 2.6, 1.96], [1.1, 1.24, 10.04], [2.58, 0.16, 4.22], [10.21, 4.47, 8.35], [9.58, 8.65, 1.66], [4.1, 8.47, 4.92]], "Si": [[0.94, 4.5, 3.63], [2.47, 1.21, 0.11], [10.1, 9.56, 2.89], [2.93, 3.63, 6.88], [9.56, 5.04, 9.74], [7.47, 9.21, 4.22], [3.63, 10.05, 9.03], [9.33, 1.53, 2.34], [4.8, 6.53, 10.22], [7.67, 7.19, 9.28], [10.72, 0.62, 9.19], [4.28, 1.08, 7.01], [6.59, 2.01, 8.97], [10.84, 3.89, 1.03], [0.76, 7.08, 9.71], [4.14, 7.69, 1.77], [1.26, 10.2, 4.74], [5.56, 4.7, 5.59]], "Zr": [[3.42, 6.64, 4.7], [4.53, 10.16, 3.98], [6.6, 9.76, 7.35], [7.35, 8.01, 1.19], [6.86, 5.46, 2.78], [0.45, 5.74, 6.38], [9.35, 1.08, 5.74], [6.48, 2.22, 3.31]]}}, "density": {"method": "The volume that VASP's r²SCAN+rVV10 gave after the learned potential's quench.", "known_error": "It was 4% from the measured density (root mean square) in 45 oxide glasses and dense films.", "g_per_cm3": 3.34}, "thermal_conductivity": {"method": "Calculated by the harmonic theory of Allen and Feldman, in r²SCAN+rVV10 without spin, by our plane-wave PAW DFT code. That relaxed the cell's atoms again at its volume, to 0.003 eV/Å, and found its force constants by perturbation theory, at 500 eV and Γ. They were interpolated to 4×4×4 wavevectors, with the long-ranged forces of the Born charges. A mode's diffusivity sums its couplings to the others by the heat flux, and we gave that sum's delta function a Gaussian's standard deviation of 1.4 meV, which is four spacings of the lower half of the modes. The modes have Bose–Einstein statistics, and the structure is frozen at every temperature. Anharmonicity, the long free paths of sound waves, any electrons' heat and a film's interfaces are left out.", "known_error": "It usually reads low, and it failed its check on films. For about 55 bulk oxide glasses at room temperature, it gave a median 0.8 of the measured value, and 0.65 to 1.1 for eight in ten. About a quarter of those were measured as diffusivities, which we multiplied by our own heat capacities. For 19 oxide and nitride films the median was 0.8 too, but that range was 0.5 to 1.6, and it predicted the changes between one laboratory's films no better than assuming none. In–Zn and In–Ga–Zn oxides read 0.45 to 0.75, and no oxide of Hf or Zr could be checked. Other temperatures are nearly unchecked, and the cold values can be much lower still, as Si₃N₄'s was at 100 K.", "at_300_k_w_per_m_k": 0.931, "along_x_y_and_z_at_300_k_w_per_m_k": [0.961, 0.906, 0.925], "by_temperature_w_per_m_k": {"100 K": 0.437, "150 K": 0.625, "200 K": 0.76, "250 K": 0.858, "300 K": 0.931, "400 K": 1.03, "500 K": 1.09, "600 K": 1.13}}, "dielectric_response": {"method": "Perturbation theory in r²SCAN+rVV10 by our DFT code, on a shifted 2×2×2 mesh, with the ions' part from the harmonic modes at Γ. One soft mode can dominate that part in a cell.", "known_error": "These weren't themselves checked against measurements. In 356 oxide cells both constants were a median 2% above those of a method in VASP, whose static constant erred by about 25% against measured oxides. That one was 1.6 to 1.8 times too high for five of nine films with much La or Zr, and only 0.4 to 0.6 of the four highest measured constants, those of Nb₂O₅, SrTa₂O₆, LaLuO₃ and a bismuth borate.", "electronic_dielectric_constant": 2.94, "static_dielectric_constant": 9.11, "mean_born_charges_e": {"Al": 2.9, "O": -1.88, "Si": 3.35, "Zr": 4.59}}, "run_times": ["r²SCAN+rVV10 relaxation, perturbation theory with a field and Allen–Feldman sums in our DFT code (103 atoms): 404 s on 16 vCPUs (AMD EPYC)."]}